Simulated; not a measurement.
{"formula": "Sc2ZrZn3", "space_group": "P-3m1", "property": "a calculation that gave no result", "of": {"calculation": "magnetocrystalline anisotropy", "settings": {"functional": "r2SCAN", "self-consistent": false}}, "method": {"name": "magnetocrystalline anisotropy, for the crystal as relaxed in r²SCAN", "program": "dft"}, "caution": "The crystal's structure or ground state is in some doubt; see the notes after the results.", "structure": {"cell": {"a": 4.701, "c": 5.779}, "sites": [["Sc", "2d", "1/3", "2/3", 0.334], ["Zr", "1a", 0, 0, 0], ["Zn", "1b", 0, 0, 0.5], ["Zn", "2d", "1/3", "2/3", 0.8316]], "relaxed_in": "r²SCAN", "starting_structure": "a calculated one from the Alexandria database"}, "ground_state": {"method": "r²SCAN", "program": "dft", "energy_above_hull_meV_per_atom": 17, "magnetic_order": "antiferromagnetic"}, "notes_on_the_results": {"notes": ["The anisotropy is not settled, since the spins' response to spin–orbit coupling could not be solved.", "The remaining notes are on the crystal's structure and ground state.", "Another structure of this formula, one from Alexandria in space group P4/mmm, lies 10 meV per atom below the crystal.", "DFT often gives a metal weak moments that the real one lacks, so this one's may not be real.", "In its magnetic order, a distortion strains the crystal by up to 0.4%, which is averaged out in the structure that is given."]}, "run_times": {"this_calculation": ["r²SCAN single point with force-theorem magnetic anisotropy, stopped by an error (12 atoms, 225 k-points, spin-polarised): 85 s on 16 vCPUs (Intel Xeon)."]}}